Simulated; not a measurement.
{"formula": "Ga2O3", "space_group": "C2/m", "property": "a dopant's or impurity's charge states, levels and formation energy", "of": {"defect": "Ag on Ga's site", "site": ["Ga", "4i", 0.3413, 0, 0.1856]}, "series": ["Guests on Ga's site in Ga2O3 (C2/m)", "Ag on Ga's site in different crystals"], "results": {"r²SCAN": {"method": {"name": "r²SCAN supercell at one k-point, searched from several starting structures in PBEsol, corrected for its size, and set against HSE06's band edges", "program": "VASP 6.6.1 for the supercells and the alignment of the band edges, and our DFT code for the host's permittivities, gap in HSE06 and competing phases, with our own scripts for the search, the relaxations and the size correction", "known_error": "As it's run here, against 33 measured levels of 4d and 5d metals on a site (21 in Si or Ge), this method was 0.18 eV off on average, or 14% of the gap (35% at worst), and mostly too high, where guessing mid-gap is 26% off. Any that it didn't find in the gap (5) count as at its edge. That passed our mark. The tests of the method as it's run here weren't blind: the calculation, and our rules for which values count, were refined after results on those cases had been seen, though nothing was fitted to them. Formation energies were checked only for 8 interstitial 3d metals in Si, and were 0.43 eV (16%) from measured ones on average, and mostly too low.", "formation_energies": "They are VASP's, and aren't shifted to our DFT code's, since no repeat in that code gave one. Only one of the host's elements is set by our DFT code's formation energy of the host. VASP's PAW files here are lighter, and on 247 binary compounds such files' formation energies differed from our DFT code's by 2% on average, but by up to 0.6 eV an ion in oxides."}, "values": {"stable_charges": null, "transition_levels": null, "formation_energy_with_fermi_level_at_valence_band_top_eV": null, "formation_energy_with_fermi_level_in_mid_gap_eV": null}}, "HSE06": {"method": {"name": "HSE06 supercell at one k-point, with the atoms relaxed from where r²SCAN left them after a search in PBEsol, and also from where the other hybrid did, and corrected for its size", "program": "Our DFT code, after the semilocal runs in VASP 6.6.1, with our own scripts for the search, the relaxations and the size correction", "known_error": "As it's run here, against 33 measured levels of 4d and 5d metals on a site (21 in Si or Ge), this method was 0.12 eV off on average, or 10% of the gap (32% at worst), and mostly too high, where guessing mid-gap is 26% off. Any that it didn't find in the gap (6) count as at its edge. That passed our mark. The tests of the method as it's run here weren't blind: the calculation, and our rules for which values count, were refined after results on those cases had been seen, though nothing was fitted to them."}, "values": {"stable_charges": null, "transition_levels": null}}, "DD-RSH-CAM": {"method": {"name": "DD-RSH-CAM supercell at one k-point, with the atoms relaxed from where r²SCAN left them after a search in PBEsol, and also from where the other hybrid did, and corrected for its size", "program": "Our DFT code, after the semilocal runs in VASP 6.6.1, with our own scripts for the search, the relaxations and the size correction", "known_error": "As it's run here, against 31 measured levels of 4d and 5d metals on a site (21 in Si or Ge), this method was 0.17 eV off on average, or 13% of the gap (32% at worst), and mostly too high, where guessing mid-gap is 25% off. Any that it didn't find in the gap (6) count as at its edge. That passed our mark. It gave no value for 2 more. The tests of the method as it's run here weren't blind: the calculation, and our rules for which values count, were refined after results on those cases had been seen, though nothing was fitted to them."}, "values": {"stable_charges": null, "transition_levels": null}}}, "explaining_quantities": {"about": "These are for the first supercell, and the charges that came out stable, except those whose energy is only an estimate. Each functional relaxes from the last one's structure, and stops once it's predicted to gain under 8 meV more (16 in r²SCAN, after its first step), so distances may be a few hundredths of an Å off its own minimum, or still the last one's. One k-point can split bonds that should be equal, by as much as 6% for a soft centre in a narrow gap, and so a splitting of that size doesn't show a real distortion. A guest's move off its site may be false too. Orbitals are Kohn–Sham ones at the supercell's one k-point, which misses the band edges, and count from that functional's own valence-band top with no correction for the cell's charge, so they aren't transition levels. The nearest atoms needn't all be bonded.", "host_band_edges_on_r²SCAN's_structure_with_the_mean_potentials_aligned": {"r²SCAN": {"valence_band_top_eV": 0.0, "conduction_band_bottom_eV": 3.0}, "HSE06": {"valence_band_top_eV": -0.86, "conduction_band_bottom_eV": 3.34}}, "r²SCAN": {"moments_and_shares": "within VASP's atomic spheres", "nearest_atoms_of_the_replaced_atom_Å": {"O": [1.94, 1.95, 1.95, 2.01, 2.07, 2.07]}, "by_charge": {"+2": {"is_settled": false, "nearest_atoms_Å": {"O": [1.99, 2.01, 2.02, 2.03, 2.05, 2.05]}, "guest_off_its_site_Å": 0.07, "largest_move_of_a_host_atom_Å": 0.08, "the_cell's_moment_μB": 0, "highest_filled_orbital": {"eV": -0.13, "percent_on_the_guest": 0}, "lowest_empty_orbital": {"eV": 0.38, "percent_on_the_guest": 33}}, "+1": {"is_settled": false, "nearest_atoms_Å": {"O": [1.99, 2.01, 2.03, 2.06, 2.17, 2.21]}, "guest_off_its_site_Å": 0.06, "largest_move_of_a_host_atom_Å": 0.22, "the_cell's_moment_μB": 1, "moment_on_the_guest_μB": 0.3, "highest_filled_orbital": {"eV": 0.16, "percent_on_the_guest": 28}, "lowest_empty_orbital": {"eV": 0.81, "percent_on_the_guest": 39}}, "0": {"is_settled": false, "nearest_atoms_Å": {"O": [2.08, 2.13, 2.13, 2.13, 2.18, 2.18]}, "guest_off_its_site_Å": 0.03, "largest_move_of_a_host_atom_Å": 0.19, "the_cell's_moment_μB": 2, "highest_filled_orbital": {"eV": 0.57, "percent_on_the_guest": 37}, "lowest_empty_orbital": {"eV": 1.67, "percent_on_the_guest": 44}}, "-1": {"is_settled": false, "nearest_atoms_Å": {"O": [2.07, 2.13, 2.21, 2.28, 2.3, 2.37]}, "guest_off_its_site_Å": 0.04, "largest_move_of_a_host_atom_Å": 0.4, "the_cell's_moment_μB": 1, "moment_on_the_guest_μB": 0.5, "highest_filled_orbital": {"eV": 1.6, "percent_on_the_guest": 48}, "lowest_empty_orbital": {"eV": 2.24, "percent_on_the_guest": 56}}, "-2": {"is_settled": false, "nearest_atoms_Å": {"O": [2.21, 2.25, 2.26, 2.4, 2.54, 2.55]}, "guest_off_its_site_Å": 0.41, "the_cell's_moment_μB": 0, "highest_filled_orbital": {"eV": 2.13, "percent_on_the_guest": 65}, "lowest_empty_orbital": {"eV": 3.99, "percent_on_the_guest": 1}}}}, "HSE06": {"moments_and_shares": "Hirshfeld's and Voronoi's, in our DFT code", "nearest_atoms_of_the_replaced_atom_Å": {"O": [1.94, 1.94, 1.94, 2.01, 2.08, 2.08]}, "by_charge": {"+2": {"is_settled": false, "nearest_atoms_Å": {"O": [1.97, 1.97, 1.98, 1.98, 2.02, 2.02]}, "guest_off_its_site_Å": 0.07, "largest_move_of_a_host_atom_Å": 0.09, "the_cell's_moment_μB": 0, "highest_filled_orbital": {"eV": -0.13, "percent_on_the_guest": 0}, "lowest_empty_orbital": {"eV": 1.57, "percent_on_the_guest": 31}}, "+1": {"is_settled": false, "nearest_atoms_Å": {"O": [1.97, 1.98, 1.99, 2.04, 2.15, 2.22]}, "guest_off_its_site_Å": 0.04, "largest_move_of_a_host_atom_Å": 0.21, "the_cell's_moment_μB": 1, "moment_on_the_guest_μB": 0.3, "highest_filled_orbital": {"eV": 0.12, "percent_on_the_guest": 21}, "lowest_empty_orbital": {"eV": 2.12, "percent_on_the_guest": 37}}, "0": {"is_settled": false, "nearest_atoms_Å": {"O": [2.07, 2.11, 2.11, 2.11, 2.17, 2.18]}, "guest_off_its_site_Å": 0.02, "largest_move_of_a_host_atom_Å": 0.17, "the_cell's_moment_μB": 2, "moment_on_the_guest_μB": 0.84, "highest_filled_orbital": {"eV": 0.53, "percent_on_the_guest": 28}, "lowest_empty_orbital": {"eV": 2.91, "percent_on_the_guest": 41}}, "-1": {"is_settled": false, "nearest_atoms_Å": {"O": [2.06, 2.12, 2.18, 2.27, 2.28, 2.37]}, "guest_off_its_site_Å": 0.04, "largest_move_of_a_host_atom_Å": 0.39, "the_cell's_moment_μB": 1, "moment_on_the_guest_μB": 0.55, "highest_filled_orbital": {"eV": 1.51, "percent_on_the_guest": 35}, "lowest_empty_orbital": {"eV": 3.68, "percent_on_the_guest": 54}}, "-2": {"is_settled": false, "nearest_atoms_Å": {"O": [2.2, 2.25, 2.25, 2.38, 2.53, 2.55]}, "guest_off_its_site_Å": 0.34, "largest_move_of_a_host_atom_Å": 0.54, "the_cell's_moment_μB": 0, "highest_filled_orbital": {"eV": 2.18, "percent_on_the_guest": 56}, "lowest_empty_orbital": {"eV": 5.21, "percent_on_the_guest": 1}}}}, "DD-RSH-CAM": {"moments_and_shares": "Hirshfeld's and Voronoi's, in our DFT code", "nearest_atoms_of_the_replaced_atom_Å": {"O": [1.94, 1.94, 1.94, 2.01, 2.08, 2.08]}, "by_charge": {"+2": {"is_settled": false, "nearest_atoms_Å": {"O": [1.96, 1.96, 1.96, 1.96, 2.01, 2.01]}, "guest_off_its_site_Å": 0.07, "largest_move_of_a_host_atom_Å": 0.09, "the_cell's_moment_μB": 0, "highest_filled_orbital": {"eV": -0.14, "percent_on_the_guest": 0}, "lowest_empty_orbital": {"eV": 3.13, "percent_on_the_guest": 32}}, "+1": {"is_settled": false, "nearest_atoms_Å": {"O": [1.96, 1.97, 1.97, 2.03, 2.35, 2.35]}, "guest_off_its_site_Å": 0.04, "largest_move_of_a_host_atom_Å": 0.43, "the_cell's_moment_μB": 1, "moment_on_the_guest_μB": 0.09, "highest_filled_orbital": {"eV": 0.03, "percent_on_the_guest": 11}, "lowest_empty_orbital": {"eV": 4.18, "percent_on_the_guest": 14}}, "0": {"is_settled": false, "nearest_atoms_Å": {"O": [2.06, 2.09, 2.1, 2.1, 2.17, 2.17]}, "guest_off_its_site_Å": 0.02, "largest_move_of_a_host_atom_Å": 0.16, "the_cell's_moment_μB": 2, "moment_on_the_guest_μB": 0.89, "highest_filled_orbital": {"eV": 0.27, "percent_on_the_guest": 22}, "lowest_empty_orbital": {"eV": 4.69, "percent_on_the_guest": 43}}, "-1": {"is_settled": false, "nearest_atoms_Å": {"O": [2.06, 2.11, 2.17, 2.27, 2.28, 2.38]}, "guest_off_its_site_Å": 0.03, "largest_move_of_a_host_atom_Å": 0.4, "the_cell's_moment_μB": 1, "moment_on_the_guest_μB": 0.61, "highest_filled_orbital": {"eV": 1.42, "percent_on_the_guest": 29}, "lowest_empty_orbital": {"eV": 5.69, "percent_on_the_guest": 58}}, "-2": {"is_settled": false, "nearest_atoms_Å": {"O": [2.22, 2.27, 2.27, 2.37, 2.53, 2.54]}, "guest_off_its_site_Å": 0.3, "largest_move_of_a_host_atom_Å": 0.54, "the_cell's_moment_μB": 0, "highest_filled_orbital": {"eV": 2.09, "percent_on_the_guest": 51}, "lowest_empty_orbital": {"eV": 6.78, "percent_on_the_guest": 1}}}}}, "structure": {"host": {"relaxed_in": "r²SCAN", "relaxed_by": "our DFT code", "cell": {"a": 12.256, "b": 3.04, "c": 5.809, "beta": 103.81}, "sites": [["Ga", "4i", 0.0905, 0, 0.2948], ["Ga", "4i", 0.3413, 0, 0.1856], ["O", "4i", 0.1642, 0, 0.6091], ["O", "4i", 0.1733, 0, 0.0635], ["O", "4i", 0.4963, 0, 0.7562]], "starting_structure": "a measured one from the Crystallography Open Database"}, "defect_in_r²SCAN": {"supercell_vectors_Å": [[7.517, 1.52, -5.638], [-6.128, 7.599, -0.002], [4.74, 7.599, 5.643]], "the_16_nearest_atoms_from_the_guest_by_charge_Å": {"+2, not settled": [["O", 1.94, 0.0, 0.47], ["O", -1.92, 0.0, -0.6], ["O", -0.4, 1.55, 1.24], ["O", -0.4, -1.55, 1.24], ["O", 0.16, 1.55, -1.33], ["O", 0.16, -1.54, -1.34], ["Ga", -0.01, 3.11, 0.07], ["Ga", -0.01, -3.12, 0.06], ["Ga", -1.77, -1.55, -2.07], ["Ga", -1.77, 1.56, -2.07], ["Ga", -3.28, 0.0, 0.74], ["O", 2.49, 0.0, -2.3], ["Ga", 2.93, 1.57, 0.71], ["Ga", 2.94, -1.57, 0.71], ["Ga", 0.12, 1.52, 3.06], ["Ga", 0.13, -1.52, 3.06]], "+1, not settled": [["O", 1.94, 0.0, 0.46], ["O", -1.91, 0.01, -0.63], ["O", -0.39, 1.58, 1.22], ["O", 0.16, -1.56, -1.34], ["O", -0.49, -1.68, 1.29], ["O", 0.15, 1.68, -1.43], ["Ga", 0.0, 3.11, 0.01], ["Ga", -0.02, -3.11, 0.07], ["Ga", -1.75, -1.55, -2.07], ["Ga", -1.73, 1.57, -2.08], ["Ga", -3.26, 0.01, 0.72], ["Ga", 0.12, 1.51, 3.02], ["Ga", 2.93, 1.56, 0.68], ["O", 2.48, 0.03, -2.31], ["Ga", 2.93, -1.55, 0.7], ["Ga", 0.11, -1.55, 3.03]], "0, not settled": [["O", 2.04, 0.0, 0.45], ["O", -0.47, 1.66, 1.25], ["O", -2.0, 0.0, -0.73], ["O", -0.47, -1.66, 1.25], ["O", 0.15, -1.65, -1.42], ["O", 0.15, 1.65, -1.43], ["Ga", 0.0, 3.08, 0.01], ["Ga", 0.0, -3.08, 0.02], ["Ga", -1.74, -1.54, -2.08], ["Ga", -1.74, 1.54, -2.09], ["Ga", -3.25, 0.0, 0.66], ["Ga", 0.12, 1.53, 2.98], ["Ga", 0.12, -1.54, 2.98], ["O", 1.11, 0.0, 3.21], ["Ga", 2.96, -1.55, 0.67], ["Ga", 2.96, 1.55, 0.67]], "-1, not settled": [["O", 2.04, 0.01, 0.38], ["O", -1.97, 0.01, -0.8], ["O", -0.54, 1.78, 1.2], ["O", -0.58, -1.82, 1.25], ["O", 0.15, -1.72, -1.52], ["O", 0.14, 1.77, -1.56], ["Ga", -0.01, -3.08, -0.04], ["Ga", -0.01, 3.08, -0.07], ["Ga", -1.7, -1.53, -2.14], ["Ga", -1.7, 1.55, -2.15], ["Ga", -3.21, 0.0, 0.58], ["Ga", 0.09, 1.54, 2.88], ["Ga", 0.08, -1.56, 2.89], ["O", 1.08, -0.01, 3.13], ["Ga", 2.95, -1.55, 0.61], ["Ga", 2.95, 1.56, 0.6]], "-2, not settled": [["O", 2.21, 0.0, -0.12], ["O", -0.65, 1.95, 0.92], ["O", -0.63, -1.96, 0.92], ["O", -2.03, 0.0, -1.28], ["O", 0.21, -1.72, -1.87], ["O", 0.2, 1.72, -1.88], ["Ga", 0.13, 1.55, 2.49], ["Ga", 0.13, -1.55, 2.51], ["O", 1.15, 0.0, 2.74], ["Ga", 0.05, 3.07, -0.44], ["Ga", 0.08, -3.07, -0.43], ["Ga", -3.11, 0.0, 0.19], ["Ga", -1.62, -1.52, -2.48], ["Ga", -1.63, 1.51, -2.49], ["O", -2.68, 0.0, 1.99], ["Ga", 3.03, 1.54, 0.22]]}}}, "notes": {"on all the methods": ["Charges from +2 to −4 were calculated, in a supercell of 80 atoms whose images lie 9.5 Å apart. There, at one mean-value k-point, away from Γ, VASP relaxed 114 defect structures with PBEsol, and then, with r²SCAN, the best at each charge that the defect held. A relaxation stops, often at its first step in the second functional, once it is predicted to gain under 4 meV more in the first or 8 meV in the second (16 after its first step), and that gain is counted. One that runs out of steps may have up to 50 meV left. The size correction (after Kumagai and Oba) uses a static permittivity of 10.1 to 12.5 by axis. Each of two sites of Ga had its own search through the charges. The numbers here are for the site Ga2, on which the defect costs least in r²SCAN, to within 0.05 eV, at a charge of 0.", "The levels on the other site are only for information, and are from r²SCAN's energies, counted from HSE06's valence-band top. On Ga1 it costs 0.83 eV more in mid-gap, and has (+2/+1) at 0.56 eV; (+1/0) at 1.02 eV; (0/−1) at 2.30 eV; (−1/−2) at 3.29 eV.", "Only the nearest neighbours are listed, so longer bonds may be left out.", "An element's sites are numbered in the order in which the structure lists them.", "Every value leaves out spin–orbit coupling, which in r²SCAN hardly changes the host's gap.", "The host was relaxed with its symmetry kept. On a coarser k-mesh that both codes took, VASP's gap with the supercell's PAW files differs from our DFT code's in HSE06 by −0.022 eV (−0.5%), and in DD-RSH-CAM by −0.020 eV (−0.4%).", "DD-RSH-CAM's share of exact exchange comes from the electronic permittivity in r²SCAN, and wasn't made self-consistent. Fitted to the screening in the random-phase approximation on r²SCAN's bands, its inverse range is 1.48 Å⁻¹.", "The search can miss a lower structure. In the quickest 59 settled defects of a random sample, twelve further random starting structures at each charge that they held lowered the least energy at some Fermi level by over 0.1 eV in 8, in r²SCAN's first supercell, and by up to 1.3 eV (26% of that gap). This record's search had no such random structures.", "To scale any error here, 0.1 eV is 2.4% of this crystal's gap in HSE06. The tests and other runs of ours that the methods' notes cite mostly used earlier builds of the programs."], "on r²SCAN": ["The band edges are HSE06's, by our DFT code, 4.2 eV apart, with the top placed by VASP. Aligned by the mean electrostatic potential, HSE06's valence-band top lies 0.86 eV below r²SCAN's, and its conduction-band bottom 0.34 eV above r²SCAN's, whose gap is 3.00 eV with the supercell's settings. Unless it is said below, a deep level stays put while those edges move, so its depth changes by that edge's shift.", "The defect's levels aren't settled, since at a charge of −2 a run didn't finish or didn't settle.", "The study goes on without counting those runs of the defect, so none of the numbers below is settled. As the Fermi level rises through the gap, the defect's charge goes from +2 to +1, then 0, then −1, then −2. (+2/+1) lies 0.65 eV above the valence-band top and 3.55 eV below the conduction-band bottom. (+1/0) lies 1.36 eV above the valence-band top and 2.83 eV below the conduction-band bottom. (0/−1) lies 2.64 eV above the valence-band top and 1.55 eV below the conduction-band bottom. (−1/−2) lies 3.63 eV above the valence-band top and 0.57 eV below the conduction-band bottom.", "At a charge of −2, it has 6 O at 2.21 to 2.55 Å, where Ga had 6 O at 1.94 to 2.08 Å, and lies 0.4 Å off the site. At a charge of −1, with one unpaired electron and 51% of the atoms' spin on one Ag, it has 6 O at 2.07 to 2.37 Å, where Ga had 6 O at 1.94 to 2.08 Å. At a charge of 0, with two unpaired electrons and 41% of the atoms' spin on one Ag, it has 6 O at 2.08 to 2.18 Å, where Ga had 6 O at 1.94 to 2.08 Å. At a charge of +1, with one unpaired electron and 78% of the atoms' spin on one Ag and two O, it has 6 O at 1.99 to 2.21 Å, where Ga had 6 O at 1.94 to 2.08 Å. At a charge of +2, it has 6 O at 1.99 to 2.05 Å, where Ga had 6 O at 1.94 to 2.08 Å.", "Formation energy, not settled: 2.60 eV with the Fermi level in mid-gap (0.59 eV at the valence-band top and 0.48 eV at the conduction-band bottom), under the conditions of growth that favour the defect most, with chemical potentials, counted from the elements at 0 K, of 0.00 eV for Ag and −3.57 eV for Ga, in equilibrium with elemental Ag and O₂ gas at 1000 K and 1 bar.", "At a charge of −1 the defect can capture a hole from the valence-band top, which frees 2.64 eV. Its luminescence isn't settled, since its levels aren't, so these numbers are only for information. The atoms then move, by 1.8 amu^½ Å in mass-weighted distance, and give 0.84 eV to phonons, so the emission peaks at 1.80 eV. Of that relaxation, 0.33 eV is the correction for the cell's size, mostly for the ions' polarisation beyond it. The motion and its forces are only those within the cell. By the forces that set off that motion, the phonons' mean energy is 54 meV, and so the Huang–Rhys factor is 16. That makes the band 0.50 eV wide at half its height in the cold, and 0.57 eV at 300 K. The two states' parabolas cross 0.97 eV up, which is the classical barrier to capture without light. Any error in HSE06's gap passes into these energies.", "At a charge of −2 at least one starting structure didn't settle, or moved atoms too far out for this cell, and is left out. Where Ag has a partly filled d or f shell, its levels are less sure, since r²SCAN misplaces such a shell.", "The chemical potentials rest on energies at 0 K in r²SCAN, by our DFT code, of the elements, the host and any competing phases, each relaxed within its symmetry and searched for lower magnetic states in small cells. Those phases were picked from lists of known and predicted crystals by earlier calculations and learned potentials' estimates, so one may have been missed. Unmeasured cells that seem to be only the host with a little of the guest weren't counted."], "on HSE06": ["The defect's levels aren't settled, since at a charge of −2 a run didn't finish or didn't settle. The study goes on without counting those runs of the defect, so none of the numbers below is settled.", "Our DFT code then relaxed the perfect cell and six of the defect's structures in HSE06, on the same lattice. The perfect cell's atoms moved by up to 0.02 Å, which gained 0.03 eV, and the defect's structures were given the same moves beforehand. The valence-band top and the gap of 4.21 eV are HSE06's by our DFT code for the crystal's own cell, whose atoms were relaxed likewise, but on a k-mesh and with its symmetry kept. That widened the gap by 0.01 eV.", "At each structure's end our DFT code searched for a lower electronic state, with the net spin free. The atoms were held in that search, so it can miss a state that is lower only once they have moved. For the states that count it found none more than 0.03 eV lower.", "At a charge of +1 the defect was also relaxed from the structure and spin that it has in DD-RSH-CAM, which gave no clearly lower state that it holds tightly.", "As the Fermi level rises through the gap, the defect's charge goes from +2 to +1, then 0, then −1, then −2. (+2/+1) lies 0.31 eV above the valence-band top and 3.90 eV below the conduction-band bottom. (+1/0) lies 1.06 eV above the valence-band top and 3.14 eV below the conduction-band bottom. (0/−1) lies 2.32 eV above the valence-band top and 1.89 eV below the conduction-band bottom. (−1/−2) lies 3.44 eV above the valence-band top and 0.76 eV below the conduction-band bottom.", "Counting from the valence-band top, the study from r²SCAN's energies, in HSE06's gap of 4.20 eV on r²SCAN's structure, has (+2/+1) at 0.65 eV; (+1/0) at 1.36 eV; (0/−1) at 2.64 eV; (−1/−2) at 3.63 eV.", "At a charge of −2, it has 6 O at 2.20 to 2.55 Å, where Ga had 6 O at 1.94 to 2.08 Å, and lies 0.3 Å off the site. At a charge of −1, with one unpaired electron and 55% of the atoms' spin on one Ag, it has 6 O at 2.06 to 2.37 Å, where Ga had 6 O at 1.94 to 2.08 Å. At a charge of 0, with two unpaired electrons and 42% of the atoms' spin on one Ag, it has 6 O at 2.07 to 2.18 Å, where Ga had 6 O at 1.94 to 2.08 Å. At a charge of +1, with one unpaired electron and 79% of the atoms' spin on two O and one Ag, it has 6 O at 1.97 to 2.22 Å, where Ga had 6 O at 1.94 to 2.08 Å. At a charge of +2, it has 6 O at 1.97 to 2.02 Å, where Ga had 6 O at 1.94 to 2.08 Å.", "The defect's own relaxation in HSE06 gained 0.09 eV at +2, 0.04 eV at +1, 0.02 eV at 0, 0.02 eV at −1 and 0.05 eV at −2.", "At a charge of −1 the defect can capture a hole from the valence-band top, which frees 2.32 eV. Its luminescence isn't settled, since its levels aren't, so these numbers are only for information. The atoms then move, by 1.8 amu^½ Å in mass-weighted distance, and give 0.90 eV to phonons, so the emission peaks at 1.42 eV. Of that relaxation, 0.34 eV is the correction for the cell's size, mostly for the ions' polarisation beyond it. The motion and its forces are only those within the cell. By the forces that set off that motion, the phonons' mean energy is 54 meV, and so the Huang–Rhys factor is 17. That makes the band 0.52 eV wide at half its height in the cold, and 0.59 eV at 300 K. The two states' parabolas cross 0.56 eV up, which is the classical barrier to capture without light. Any error in HSE06's gap passes into these energies.", "At a charge of −2 at least one starting structure didn't settle, or moved atoms too far out for this cell, and is left out. Where Ag has a partly filled d or f shell, its levels are less sure, since its starting structures and spins come from semilocal functionals, and a hybrid too can misplace such a shell."], "on DD-RSH-CAM": ["The defect's levels aren't settled, since at a charge of −2 a run didn't finish or didn't settle. The study goes on without counting those runs of the defect, so none of the numbers below is settled.", "Our DFT code then relaxed the perfect cell and six of the defect's structures in DD-RSH-CAM, on the same lattice. The perfect cell's atoms moved by up to 0.06 Å, which gained 0.18 eV, and the defect's structures were given the same moves beforehand. The valence-band top and the gap of 5.72 eV are DD-RSH-CAM's by our DFT code for the crystal's own cell, whose atoms were relaxed likewise, but on a k-mesh and with its symmetry kept. That widened the gap by 0.04 eV. DD-RSH-CAM's share of exact exchange falls from 100% at short range to 26% at long range, which is the inverse of the crystal's electronic permittivity, and is half way between at 0.3 Å.", "At each structure's end our DFT code searched for a lower electronic state, with the net spin free. The atoms were held in that search, so it can miss a state that is lower only once they have moved. For the states that count it found none more than 0.03 eV lower.", "At a charge of +1 the defect was also relaxed from the structure and spin that it has in HSE06, which gave no clearly lower state that it holds tightly.", "As the Fermi level rises through the gap, the defect's charge goes from +2 to +1, then 0, then −1, then −2. (+2/+1) lies 0.78 eV above the valence-band top and 4.95 eV below the conduction-band bottom. (+1/0) lies 1.76 eV above the valence-band top and 3.96 eV below the conduction-band bottom. (0/−1) lies 3.10 eV above the valence-band top and 2.63 eV below the conduction-band bottom. (−1/−2) lies 4.40 eV above the valence-band top and 1.32 eV below the conduction-band bottom.", "Counting from the valence-band top, the study from r²SCAN's energies, in HSE06's gap of 4.2 eV, has (+2/+1) at 0.65 eV; (+1/0) at 1.36 eV; (0/−1) at 2.64 eV; (−1/−2) at 3.63 eV. That puts (+2/+1) 3.55 eV, (+1/0) 2.83 eV, (0/−1) 1.55 eV and (−1/−2) 0.57 eV below HSE06's conduction-band bottom.", "At a charge of −2, it has 6 O at 2.22 to 2.54 Å, where Ga had 6 O at 1.93 to 2.08 Å, and lies 0.3 Å off the site. At a charge of −1, with one unpaired electron and 60% of the atoms' spin on one Ag, it has 6 O at 2.06 to 2.38 Å, where Ga had 6 O at 1.93 to 2.08 Å. At a charge of 0, with two unpaired electrons and 44% of the atoms' spin on one Ag, it has 6 O at 2.06 to 2.17 Å, where Ga had 6 O at 1.93 to 2.08 Å. At a charge of +1, with one unpaired electron and 78% of the atoms' spin on one O, it has 6 O at 1.96 to 2.35 Å, where Ga had 6 O at 1.93 to 2.08 Å. At a charge of +2, it has 6 O at 1.96 to 2.01 Å, where Ga had 6 O at 1.93 to 2.08 Å.", "The defect's own relaxation in DD-RSH-CAM gained 0.17 eV at +2, 0.21 eV at +1, 0.03 eV at 0, 0.04 eV at −1 and 0.12 eV at −2.", "At a charge of −1 the defect can capture a hole from the valence-band top, which frees 3.10 eV. Its luminescence isn't settled, since its levels aren't, so these numbers are only for information. The atoms then move, by 1.8 amu^½ Å in mass-weighted distance, and give 0.97 eV to phonons, so the emission peaks at 2.12 eV. Of that relaxation, 0.35 eV is the correction for the cell's size, mostly for the ions' polarisation beyond it. The motion and its forces are only those within the cell. By the forces that set off that motion, the phonons' mean energy is 57 meV, and so the Huang–Rhys factor is 17. That makes the band 0.55 eV wide at half its height in the cold, and 0.62 eV at 300 K. The two states' parabolas cross 1.2 eV up, which is the classical barrier to capture without light. Any error in DD-RSH-CAM's gap passes into these energies.", "At a charge of −2 at least one starting structure didn't settle, or moved atoms too far out for this cell, and is left out. Where Ag has a partly filled d or f shell, its levels are less sure, since its starting structures and spins come from semilocal functionals, and a hybrid too can misplace such a shell."]}, "run_times": ["HSE06 single point, with a search for lower states, in our DFT code, 2 runs (80 atoms): 228 to 396 s each on 8 vCPUs (AMD EPYC, Intel Xeon).", "HSE06 relaxation, with a search for lower states, in our DFT code, 5 runs (80 atoms): 163 to 1,235 s each on 8 vCPUs (AMD EPYC).", "HSE06 band edges of the host in our DFT code (10 atoms): 18 s on 16 vCPUs (AMD EPYC).", "HSE06 relaxation of the host's own cell in our DFT code (10 atoms): 97 s on 8 vCPUs (Intel Xeon).", "HSE06 band edges of the host in our DFT code (10 atoms): 29 s on 8 vCPUs (AMD EPYC).", "HSE06 relaxation, with a search for lower states, in our DFT code, 2 runs (80 atoms): 17 to 33 s each on one H200.", "DD-RSH-CAM single point, with a search for lower states, in our DFT code, 2 runs (80 atoms): 378 to 644 s each on 8 vCPUs (AMD EPYC, Intel Xeon).", "DD-RSH-CAM relaxation, with a search for lower states, in our DFT code, 4 runs (80 atoms): 300 to 5,203 s each on 8 vCPUs (AMD EPYC).", "DD-RSH-CAM band edges of the host in our DFT code (10 atoms): 24 s on 16 vCPUs (AMD EPYC).", "DD-RSH-CAM relaxation of the host's own cell in our DFT code (10 atoms): 240 s on 8 vCPUs (Intel Xeon).", "DD-RSH-CAM band edges of the host in our DFT code (10 atoms): 210 s on 8 vCPUs (Intel Xeon).", "DD-RSH-CAM relaxation, with a search for lower states, in our DFT code, 2 runs (80 atoms): 55 to 57 s each on one H100.", "DD-RSH-CAM relaxation, with a search for lower states, in our DFT code (80 atoms): 37 s on one H200."]}